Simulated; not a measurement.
{"formula": "MnGe6Se8", "space_group": "R-3", "property": "magnetic ordering temperature, exchange couplings and magnons", "method": {"name": "r²SCAN+rVV10 fit to collinear orders' energies, with a classical Monte Carlo", "program": "The DFT code and UppASD 6.0.2", "known_error": "On insulators in our tests, it came within a quarter of the measured ordering temperature for 8 of 17, and was mostly too high."}, "notes": ["The couplings are from the energies of collinear orders, with the relaxed crystal held. 6 runs were made, in cells of up to 30 atoms. The k-meshes have 25 to 32 points.", "The Curie–Weiss temperature is much rougher than an ordering temperature, and can have the wrong sign where couplings compete.", "With the same couplings, quantum spins S would have mean-field and Curie–Weiss temperatures (S + 1)/S times as large as these classical ones.", "For Cr, Mn, Fe and Ni, r²SCAN's couplings are about 1.2 to 2.2 times too strong (judging by Alaei et al., arXiv:2504.15764). Classical spins order too low, which partly hides that in the temperature.", "The remaining notes are on the crystal's structure and ground state.", "r²SCAN+rVV10 can choose the wrong magnetic order, or give one to a crystal that really has none."], "caution": "Some of these results are doubtful; see the notes after them.", "structure": {"cell": {"a": 9.077, "c": 15.545}, "sites": [["Mn", "3a", 0, 0, 0], ["Ge", "18f", 0.0018, 0.2446, 0.366], ["Se", "6c", 0, 0, 0.2862], ["Se", "18f", 0.03, 0.7823, 0.0904]], "relaxed_in": "r²SCAN+rVV10", "starting_structure": "a calculated one from the Alexandria database"}, "values": {"curie_temperature_K": null}, "ground_state": {"method": "r²SCAN+rVV10", "program": "dft", "energy_above_hull_meV_per_atom": 110, "magnetic_order": "ferromagnetic"}, "notes_on_the_results": {"notes": ["The fit is too poor for any of the figures below to be given as a value. Such a misfit comes from couplings of more than two spins, from orbitals that are filled differently in different orders, or from longer couplings than could be fitted.", "They are fitted to E = −Σ J e·e over pairs of unit vectors, so a positive J favours parallel spins. There are 2 couplings, out to 9.1 Å, which take in those of longer bonds. The fit misses the energies by 2.5 meV per spin, where those energies span 19 meV per spin. The spins are Mn 3.0 μB, by the orders' net moments.", "The chief couplings in meV, each with the first atom's number of such neighbours: Mn–Mn +2.21 (6 at 7.37 Å), +2.65 (6 at 9.08 Å).", "All of one atom's couplings add up to: Mn +29.1 meV.", "In the model this order is stable against every small turn, so no spiral, canting or other order lies lower.", "In a classical Monte Carlo (UppASD) it orders at 90 K, against 113 K in mean field. The order's stiffness depends on distant couplings, which stand in for all longer ones, so the Monte Carlo's figure is rough. The Curie–Weiss temperature is +113 K for these classical spins.", "Magnons, by UppASD's linear spin-wave theory without anisotropy: their band is 26 meV wide, and the stiffness D of ħω = Dq² is 209 meV Å², the geometric mean of three principal values that run from 120 to 280. That is an exchange stiffness A of 0.68 pJ/m. But the long waves depend too much on distant couplings for that to be given as a value.", "The remaining notes are on the crystal's structure and ground state.", "Calculated moments can open a gap as narrow as this crystal's in one that is really a metal, as r²SCAN's do in TaSe₂, though a real gap may also be wider."]}, "run_times": {"this_property": ["r²SCAN+rVV10 single point, 6 runs (30 atoms, spin-polarised): from 11 s (25 k-points) to 27 s (32 k-points) on 16 vCPUs (AMD EPYC), summing to 2.0 min.", "UppASD, classical Heisenberg Monte Carlo temperature scan with the model's ground state and spin waves (1 spin and 6 couplings per cell, supercells of some thousands of spins): 26 s on 16 vCPUs (AMD EPYC).", "Together these used 40 vCPU-minutes."]}}